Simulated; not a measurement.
{"formula": "C26H16N6", "space_group": "P-1", "property": "refractive index and optical absorption", "method": {"name": "r²SCAN+rVV10 by independent particles, moved to HSE06's gap, without excitons, local fields, phonons or spin–orbit coupling", "program": "dft", "known_error": "In our tests on three crystals of molecules or rare-gas atoms the refractive index was 6 to 9% too high, partly because their relaxed cells are denser than the measured ones."}, "notes": ["Local fields, which are strong in a molecule or a molecular ion, would lower the index most along its bonds, and can halve the birefringence.", "The onsets rest on HSE06's gap, which is too narrow in such crystals, and leave out excitons, which lower a real edge and so take back much of that error, or reverse it. In our two tests, that gap lay 0.3 and 0.4 eV above the measured edge of absorption.", "Coordinates of k are in the reciprocal axes of the conventional cell.", "The remaining notes are on the crystal's structure and ground state.", "In a crystal of molecules, the gap in r²SCAN+rVV10 was typically 35 to 45% narrower than by G₀W₀ in our tests."], "values": {"refractive_index_at_long_wavelengths": 1.82, "electronic_permittivity": 3.33, "refractive_index_at_589_nm": 1.9, "refractive_index_at_589_nm_by_polarisation": {"at 34° from b": 1.56, "at 36° from c": 1.97, "at 43° from a": 2.12}, "birefringence_at_long_wavelengths": 0.506, "birefringence_at_589_nm": 0.562, "abbe_number": 11, "onset_of_direct_absorption_at_1_per_μm_eV": 2.8, "onset_above_band_gap_eV": 0.03, "onset_of_direct_absorption_at_10_per_μm_eV": 4.16, "direct_absorption_at_589_nm_per_μm": 0, "efficiency_of_an_ideal_solar_cell_0.5_μm_thick_by_direct_absorption_percent": 5.5}, "structure": {"cell": {"a": 7.33, "b": 7.395, "c": 10.785, "alpha": 105, "beta": 92.47, "gamma": 115.29}, "sites": [["C", "2i", 0.0291, 0.2154, 0.1231], ["C", "2i", 0.0693, 0.9566, 0.7113], ["C", "2i", 0.0728, 0.5954, 0.4048], ["C", "2i", 0.0809, 0.1514, 0.2241], ["C", "2i", 0.137, 0.4978, 0.5948], ["C", "2i", 0.1477, 0.6903, 0.3067], ["C", "2i", 0.1743, 0.8279, 0.9118], ["C", "2i", 0.1849, 0.3274, 0.0468], ["C", "2i", 0.21, 0.5939, 0.4999], ["C", "2i", 0.272, 1.0015, 0.7473], ["C", "2i", 0.324, 0.936, 0.8474], ["C", "2i", 0.3948, 0.4066, 0.1088], ["C", "2i", 0.4245, 0.6939, 0.5006], ["H", "2i", 0.027, 1.0054, 0.6328], ["H", "2i", 0.1629, 0.223, 0.9486], ["H", "2i", 0.1656, 0.4603, 0.0335], ["H", "2i", 0.2148, 0.7775, 0.99], ["H", "2i", 0.2382, 0.1837, 0.2525], ["H", "2i", 0.2417, 0.4973, 0.6687], ["H", "2i", 0.3888, 0.0872, 0.6979], ["H", "2i", 0.4813, 0.9678, 0.874], ["N", "2i", 0.2093, 0.7665, 0.2266], ["N", "2i", 0.4011, 0.2227, 0.4986], ["N", "2i", 0.4396, 0.5316, 0.8394]], "relaxed_in": "r²SCAN+rVV10", "starting_structure": "a measured one from the Crystallography Open Database"}, "ground_state": {"method": "r²SCAN+rVV10", "program": "dft", "energy_above_hull_meV_per_atom": 300, "magnetic_order": "none"}, "notes_on_the_results": {"notes": ["Every transition is moved up by 0.68 eV, which makes the least direct gap 2.80 eV, as in HSE06. The band gap in HSE06 is 2.77 eV, and without phonons nothing is absorbed between the two.", "The transition across r²SCAN+rVV10's least direct gap, at the zone-boundary point k = (0, 0.5, 0), is weak: its Kane energy 2|p|²/m is 0.13 eV, as a mean over polarisations. The first transition at that point whose mean Kane energy is 1 eV or more lies 1.42 eV higher.", "Some polarisation reaches 1 per μm at 2.80 eV, and at 3.17 eV all of them do, a spread of 0.37 eV. The first polarisation lies at 47° from c and the last at 40° from b, 66° apart. In between, the strongest absorption falls back to 0.97 per μm, at 3.06 eV.", "Up to 10 eV, the mean ε₂, smoothed by 0.1 eV, has 7 peaks, of which the lowest in energy and the most prominent are 0.45 at 2.9 eV, 5.5 at 4.3 eV, 5.0 at 5.8 eV and 4.2 at 8.8 eV.", "Sunlight (AM1.5G) offers 3.4 mA/cm² above the band gap of 2.77 eV, of which a film 500 nm thick on a mirror, with no reflection at its front, absorbs 2.4. With only the radiative loss of a perfect absorber with that gap, a film's efficiency would be 5.5%.", "The remaining notes are on the crystal's structure and ground state.", "Its volume ends 9% smaller than in the measured structure from which it began. The calculation leaves out thermal and zero-point expansion."]}, "run_times": {"this_property": ["HSE06 single point with band energies (48 atoms, 24 k-points, bands at 5 k-points): 24 s on 32 vCPUs (AMD EPYC).", "r²SCAN+rVV10 single point with independent-particle optics (48 atoms, 48 k-points, 195 bands, k·p interpolation between the k-points): 42 s on 16 vCPUs (AMD EPYC).", "r²SCAN+rVV10 single point with independent-particle optics (48 atoms, 48 k-points, 1 k-point for the optics, 63 empty bands): 31 s on 16 vCPUs (AMD EPYC).", "Together these used 32 vCPU-minutes."]}}